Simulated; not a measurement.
{"formula": "Cu2SiS3", "space_group": "Cmc2_1", "property": "point defect", "of": {"defect": "F on S's site", "site": ["S", "4a", 0, 0.3448, 0.8429]}, "method": {"name": "HSE06 supercell at one k-point, with the atoms relaxed from where r²SCAN left them after a search in PBEsol, and corrected for its size, with r²SCAN's changes of energy in a larger supercell of 144 atoms", "program": "VASP 6.6.1, with our DFT code for the band gap and the permittivities, and pydefect 0.10.1 for the correction", "known_error": "Twenty donors' levels were 0.13 eV from measured ones on average, but the eight deeper than 0.1 eV were 0.3 off and the worst 1.2; those tests had no larger supercell and no relaxation in the hybrid."}, "notes": ["Only the nearest neighbours are listed, so longer bonds may be left out. An element's sites are numbered in the order in which the structure lists them.", "The remaining notes are on the crystal's structure and ground state.", "r²SCAN puts Cu's and Ag's filled d levels too high, so such a compound's gap is typically 0.6 to 1.1 eV too narrow, and can close."], "caution": "Some of these results are doubtful; see the notes after them.", "values": {"host_band_gap_eV": 2.46, "stable_charges": [1, -1], "further_charges_may_be_stable": true, "transition_levels": [{"charges": "+1/-1", "above_valence_band_eV": 0.63, "below_conduction_band_eV": 1.83}]}, "structure": {"cell": {"a": 10.912, "b": 6.351, "c": 6.043}, "sites": [["Cu", "8b", 0.1614, 0.1638, 0], ["Si", "4a", 0, 0.3309, 0.471], ["S", "4a", 0, 0.3448, 0.8429], ["S", "8b", 0.1616, 0.177, 0.375]], "relaxed_in": "r²SCAN", "starting_structure": "a calculated one from the Materials Project"}, "ground_state": {"method": "r²SCAN", "program": "our DFT code", "energy_above_hull_meV_per_atom": 8, "magnetic_order": "none"}, "notes_on_the_results": {"notes": ["Charges from +1 to −1 were calculated, in a supercell of 72 atoms whose images lie 10.9 Å apart. There, at one mean-value k-point, away from Γ, VASP relaxed 24 defect structures with PBEsol, and then, with r²SCAN, the best at each charge that the defect held. A relaxation stops, often at its first step in the second functional, once it is predicted to gain under 4 meV more in the first or 8 meV in the second, and that gain is counted. One that runs out of steps may have up to 50 meV left. The size correction (after Kumagai and Oba) uses a static permittivity of 9.0 to 10.6 by axis. Each of two sites of S had its own search through the charges. The numbers here are for the site S1, on which the defect costs least in r²SCAN, to within 0.05 eV, at a charge of −1.", "VASP then relaxed the perfect cell and three of the defect's structures in HSE06, on the same lattice. The perfect cell's atoms moved by up to 0.03 Å, which gained 0.14 eV, and the defect's structures were given the same moves beforehand. The valence-band top is the perfect cell's highest level, moved by r²SCAN's step from its k-point to the true top. The gap of 2.46 eV is HSE06's by our DFT code on r²SCAN's structure, plus the 0.07 eV by which relaxing widened it at the cell's k-point.", "With r²SCAN, VASP also relaxed the states that are stable or nearly so in a larger supercell, of 144 atoms whose images lie 14.0 Å apart, and corrected them likewise. That changed their energies by +0.02 eV at +1, +0.04 eV at 0 and +0.04 eV at −1. HSE06 wasn't run in that cell, and its energies at those charges are given the same changes.", "As the Fermi level rises through the gap, the defect's charge goes from +1 to −1. (+1/−1) lies 0.63 eV above the valence-band top and 1.83 eV below the conduction-band bottom. It takes more than one electron at once, but there the charge 0 lies 0.03 eV higher, so near that a negative U isn't shown.", "Counting from the valence-band top, the study from r²SCAN's energies, in HSE06's gap of 2.39 eV on r²SCAN's structure, has (+1/0) at 0.76 eV; (0/−1) at 0.76 eV.", "At a charge of +1, it has 1 Si at 1.62 Å, where S had 2 Si at 2.18 to 2.24 Å and 2 Cu at 2.32 Å (of which 2 Cu are now 3.23 Å away and 1 Si is now 2.87 Å away), and lies 0.7 Å off the site. At a charge of −1, it has 1 Si at 1.62 Å, where S had 2 Si at 2.18 to 2.24 Å and 2 Cu at 2.32 Å (of which 2 Cu are now 2.71 to 2.79 Å away and 1 Si is now 3.00 Å away), and lies 0.9 Å off the site, and one Si atom has moved 1.0 Å towards the defect's site.", "The defect's own relaxation in HSE06 gained 0.07 eV at +1, 0.03 eV at 0 and 0.05 eV at −1.", "The following capture's numbers are only for information, and aren't settled, since one of its two states isn't counted as stable. At a charge of +1 the defect can capture an electron from the conduction-band bottom, which frees 1.81 eV. The atoms then move, by 4.0 amu^½ Å in mass-weighted distance, and give 0.85 eV to phonons, so the emission peaks at 0.95 eV. Of that relaxation, 0.04 eV is the correction for the cell's size, mostly for the ions' polarisation beyond it. The motion and its forces are only those within the cell. By the forces that set off that motion, the phonons' mean energy is 23 meV, and so the Huang–Rhys factor is 37. That makes the band 0.33 eV wide at half its height in the cold, and 0.51 eV at 300 K. The two states' parabolas cross 0.27 eV up, which is the classical barrier to capture without light. Any error in HSE06's gap passes into these energies. This capture is at the level (+1/0), 0.66 eV above the valence-band top and 1.81 eV below the conduction-band bottom. That isn't among the levels above, since the state at a charge of 0 misses being stable by 0.03 eV where it comes nearest. In that state, with one unpaired electron and 45% of the atoms' spin on one Si, it has 1 Si at 1.61 Å, where S had 2 Si at 2.18 to 2.24 Å and 2 Cu at 2.32 Å (of which 2 Cu are now 3.12 Å away and 1 Si is now 2.67 Å away), and lies 0.8 Å off the site.", "The levels on the other site are only for information, and are from r²SCAN's energies in the first supercell, counted from HSE06's valence-band top. On S2 it costs 0.12 eV more in mid-gap, and has (+1/−1) at 1.27 eV.", "HSE06 often makes so wide a gap too narrow, by a few tenths of an eV or, in the widest, by over 2 eV, so levels may lie further from one edge or both than is given, and one just inside the true gap may be missed.", "Another form of this crystal is 2 meV per atom lower, so this one may be unstable to a distortion that this supercell can't hold."]}, "run_times": {"this_property": ["Our DFT code, r²SCAN single point (12 atoms, 48 k-points): 7 s on 4 vCPUs (AMD EPYC).", "Our DFT code, HSE06 single point with band energies (12 atoms, 60 k-points, bands at 7 k-points): 1.8 min on 16 vCPUs (AMD EPYC).", "Our DFT code, r²SCAN single point with band energies (12 atoms, 90 k-points, bands at 4 k-points): 15 s on 4 vCPUs (AMD EPYC).", "Our DFT code, r²SCAN DFPT Γ-point phonons, permittivity and Born charges with their ground state (12 atoms, 72 k-points, further k-points of its own for the field's response): 42 s on 16 vCPUs (AMD EPYC).", "pydefect, finite-size charge corrections, 30 runs: 2 to 4 s each on 4 vCPUs, summing to 73 s.", "Its runs, timed or not, include those on the perfect crystal, and the semilocal search for the defect's structures."]}}